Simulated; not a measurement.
{"formula": "V4Co2Ir3", "space_group": "C2/m", "property": "magnetic ground state among collinear orders", "method": {"name": "r²SCAN", "program": "dft", "known_error": "On metals of V to Ni other than oxides and halides in our tests, it told rightly whether a magnet has a net moment or is an antiferromagnet in 82 of 96, made strong magnets' net moments 14% too large on average, and gave moments to 13 of 22 that have no magnetic order. Its competing phases and elements may have used any of our builds. Put on one zero, their energies agreed within 0.13 meV per atom in nine of ten, but about one magnetic run in fifty ended in another state."}, "notes": ["The moments are spins alone, and a site's is that within a sphere whose radius is about 0.4 of its atom's shortest bond.", "A label such as V1 counts that element's sites, in the structure's order.", "The values with spin–orbit coupling rest on a further run, with no atom moved and the spins started along c. All the others leave it out.", "r²SCAN puts the magnetic metals Cr, Fe and Co too low in energy beside many of their compounds, so one that has been made can seem unstable, most of all where that element is among its competing phases.", "Plain r²SCAN's moments in the antiferromagnetic metals that we tested were about right where the measured ones are large, but 1 to 2 μB too high where those are about 2 μB or less. Plain r²SCAN also gives moments, small or large, to many metals that have no magnetic order."], "caution": "Some of these results are doubtful; see the notes after them.", "structure": {"cell": {"a": 8.303, "b": 3.75, "c": 7.812, "beta": 106.14}, "sites": [["V", "4i", 0.0133, 0, 0.3347], ["V", "4i", 0.3331, 0, 0.1101], ["Co", "4i", 0.3357, 0, 0.7763], ["Ir", "2a", 0, 0, 0], ["Ir", "4i", 0.3329, 0, 0.4364]], "relaxed_in": "r²SCAN", "starting_structure": "a calculated one from the Alexandria database"}, "values": {"magnetic_order": "antiferromagnetic", "kind_of_order_is_decided_in_this_method": true, "net_moment_μB_per_formula_unit": 0.0, "site_moments_μB": {"V1": [0.07, -0.07], "V2": [0.5, -0.5], "Co": [1.18, -1.18]}, "with_spin_orbit": {"sizes_of_spin_moments_μB": {"V": {"from": 0.07, "to": 0.49}, "Co": 1.18}}, "without_it_on_the_same_k_points": {"sizes_of_spin_moments_μB": {"V": {"from": 0.06, "to": 0.5}, "Co": 1.18}}, "list_of_orders": [{"order": "the ground state's order (spins opposed in all of the Co–V2 pairs at 2.61 Å, all of the V2–V2 pairs at 2.61 Å, none of the Co–V2 pairs at 2.65 Å, none of the Co–Co pairs at 4.53 Å, 1/3 at 4.56 Å and none of the Co–V2 pairs at 5.22 Å)", "energy_meV_per_magnetic_atom": -9.3}, {"order": "spins opposed in all of the Co–V2 pairs at 2.61 Å, all of the V2–V2 pairs at 2.61 Å, 1/3 of the Co–V2 pairs at 2.65 Å, none of the Co–Co pairs at 4.53 Å, all at 4.56 Å and none of the Co–V2 pairs at 5.22 Å", "energy_meV_per_magnetic_atom": -3.0}, {"order": "parallel spins on Co with V1 opposed (0.2 μB on V)", "energy_meV_per_magnetic_atom": 0}]}, "ground_state": {"method": "r²SCAN", "program": "dft", "energy_above_hull_meV_per_atom": 140}, "notes_on_the_results": {"notes": ["By their coarse meshes of k-points, the list's energies can be several meV off.", "Spins are parallel out to 3.75 Å, and opposed in all of the Co–Co pairs at 3.79 Å and in all at 4.53 Å. The spins form (001) layers 3.4 to 4.1 Å apart, two up and two down.", "This is the lowest state found from 14 collinear starts. The list's distances and energies, per Co, are from rougher runs with fewer k-points, on the structure relaxed from parallel spins. With the two compared states relaxed and with the full k-points, this state lies 11.3 meV per Co below the state whose large Co spins are parallel. The list leaves out further states, from +1.2 up."]}}